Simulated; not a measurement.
{"material": "amorphous Zr₅₁Ba₂₈Ti₂₁ oxide", "nominal_atomic_percent": {"Ba": 10.29, "O": 63.24, "Ti": 7.72, "Zr": 18.75}, "how_its_cells_were_made": "The learned potential PET-MAD-S 1.6 cooled 6 melts of about 101 atoms (starting temperature 4000 to 4500 K) at 87 to 99 K/ps, with its pressure corrected to DFT's, to 45% of their starting temperature, and then to 300 K in a few ps. VASP, in r²SCAN+rVV10 without spin, then relaxed each glass's atoms and volume at 0 K. Springs kept the hot anions from pairing. So fast a quench leaves more disorder than a real glass has, and the composition may really crystallise or unmix.", "cell": "Number 4 of 6. One cell's values scatter about the glass's.", "atoms_in_the_cell": {"Ba": 11, "O": 63, "Ti": 7, "Zr": 19}, "structure": {"method": "A learned potential's quench, last relaxed in r²SCAN+rVV10 by our DFT code.", "cubic_cell_side_angstrom": 11.409, "positions_angstrom": {"Ba": [[1.77, 0.51, 1.58], [8.33, 8.76, 1.93], [6.08, 0.83, 1.97], [0.46, 8.66, 11.32], [2.37, 6.0, 9.05], [4.88, 5.75, 5.81], [7.01, 0.37, 8.78], [7.08, 2.52, 5.26], [3.75, 7.26, 2.03], [11.36, 9.25, 7.42], [7.43, 5.03, 2.1]], "O": [[4.95, 4.45, 3.51], [5.41, 1.36, 7.17], [11.15, 2.73, 6.02], [0.63, 2.04, 8.36], [7.64, 5.35, 10.16], [10.77, 6.9, 6.25], [9.49, 9.86, 11.4], [4.27, 7.84, 10.3], [0.73, 2.19, 3.27], [8.39, 0.6, 6.64], [8.28, 5.55, 6.24], [3.92, 2.38, 10.24], [5.38, 5.74, 0.72], [5.74, 9.29, 2.49], [6.85, 2.95, 9.29], [7.36, 7.91, 11.06], [1.41, 2.57, 11.18], [8.86, 3.16, 7.08], [3.36, 4.2, 7.49], [9.96, 1.07, 3.96], [10.47, 1.26, 1.21], [6.07, 3.98, 7.08], [8.88, 6.78, 3.65], [3.75, 2.41, 1.79], [2.69, 6.92, 6.53], [7.26, 10.81, 4.11], [4.75, 4.8, 9.8], [9.52, 10.61, 8.97], [1.2, 6.76, 3.32], [4.62, 1.8, 4.52], [9.73, 9.22, 5.04], [1.38, 8.55, 5.14], [4.48, 10.46, 5.01], [7.86, 0.94, 11.39], [10.85, 5.08, 4.53], [2.36, 4.42, 4.94], [4.67, 8.5, 7.37], [9.19, 3.73, 0.07], [11.22, 4.24, 1.91], [10.85, 8.38, 2.44], [3.06, 1.75, 7.86], [2.92, 10.43, 7.14], [10.93, 0.13, 6.23], [9.36, 1.79, 9.46], [6.86, 8.29, 5.53], [9.61, 6.37, 1.04], [9.68, 5.06, 8.53], [0.77, 4.92, 7.09], [0.78, 10.88, 3.81], [2.02, 9.24, 2.05], [4.43, 7.98, 4.43], [8.62, 2.99, 2.92], [6.38, 6.54, 8.2], [2.14, 1.58, 5.41], [3.33, 11.07, 10.05], [0.38, 5.31, 10.71], [10.08, 7.54, 9.83], [8.49, 8.26, 7.59], [6.34, 3.09, 0.64], [1.87, 8.58, 9.09], [2.69, 4.88, 0.85], [0.58, 0.01, 10.52], [6.57, 9.31, 8.96]], "Ti": [[5.81, 9.4, 4.25], [6.58, 8.22, 7.51], [7.82, 2.73, 10.89], [1.04, 4.16, 0.52], [0.38, 1.05, 4.7], [0.85, 9.01, 3.37], [10.29, 2.47, 2.52]], "Zr": [[10.22, 4.65, 6.48], [2.09, 1.29, 9.69], [10.68, 6.17, 2.78], [8.89, 7.43, 5.59], [3.63, 9.36, 9.08], [4.44, 3.83, 0.26], [9.98, 0.35, 10.79], [7.64, 4.68, 8.17], [4.74, 3.08, 8.41], [1.72, 3.11, 6.81], [8.63, 8.87, 9.72], [10.1, 1.58, 7.55], [3.27, 8.81, 5.87], [9.71, 5.58, 10.53], [3.86, 0.66, 6.17], [5.91, 6.61, 10.39], [3.5, 3.19, 3.66], [1.2, 6.21, 5.35], [9.06, 11.05, 5.05]]}}, "density": {"method": "The volume that VASP's r²SCAN+rVV10 gave after the learned potential's quench.", "known_error": "It was 4% from the measured density (root mean square) in 45 oxide glasses and dense films.", "g_per_cm3": 5.13}, "thermal_conductivity": {"method": "Calculated by the harmonic theory of Allen and Feldman, in r²SCAN+rVV10 without spin, by our plane-wave PAW DFT code. That relaxed the cell's atoms again at its volume, to 0.003 eV/Å, and found its force constants by perturbation theory, at 500 eV and Γ. They were interpolated to 4×4×4 wavevectors, with the long-ranged forces of the Born charges. A mode's diffusivity sums its couplings to the others by the heat flux, and we gave that sum's delta function a Gaussian's standard deviation of 1 meV, which is four spacings of the lower half of the modes. The modes have Bose–Einstein statistics, and the structure is frozen at every temperature. Anharmonicity, the long free paths of sound waves, any electrons' heat and a film's interfaces are left out.", "known_error": "It usually reads low, and it failed its check on films. For about 55 bulk oxide glasses at room temperature, it gave a median 0.8 of the measured value, and 0.65 to 1.1 for eight in ten. About a quarter of those were measured as diffusivities, which we multiplied by our own heat capacities. For 19 oxide and nitride films the median was 0.8 too, but that range was 0.5 to 1.6, and it predicted the changes between one laboratory's films no better than assuming none. In–Zn and In–Ga–Zn oxides read 0.45 to 0.75, and no oxide of Hf or Zr could be checked. Other temperatures are nearly unchecked, and the cold values can be much lower still, as Si₃N₄'s was at 100 K.", "at_300_k_w_per_m_k": 0.755, "along_x_y_and_z_at_300_k_w_per_m_k": [0.782, 0.788, 0.695], "by_temperature_w_per_m_k": {"100 K": 0.372, "150 K": 0.519, "200 K": 0.626, "250 K": 0.701, "300 K": 0.755, "400 K": 0.82, "500 K": 0.856, "600 K": 0.878}}, "dielectric_response": {"method": "Perturbation theory in r²SCAN+rVV10 by our DFT code, on a shifted 2×2×2 mesh, with the ions' part from the harmonic modes at Γ. One soft mode can dominate that part in a cell.", "known_error": "These weren't themselves checked against measurements. In 356 oxide cells both constants were a median 2% above those of a method in VASP, whose static constant erred by about 25% against measured oxides. That one was 1.6 to 1.8 times too high for five of nine films with much La or Zr, and only 0.4 to 0.6 of the four highest measured constants, those of Nb₂O₅, SrTa₂O₆, LaLuO₃ and a bismuth borate.", "electronic_dielectric_constant": 4.16, "static_dielectric_constant": 19.7, "mean_born_charges_e": {"Ba": 2.81, "O": -2.48, "Ti": 4.42, "Zr": 4.97}}, "run_times": ["r²SCAN+rVV10 relaxation, perturbation theory with a field and Allen–Feldman sums in our DFT code (100 atoms): 652 s on 16 vCPUs (AMD EPYC)."]}